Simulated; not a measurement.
{"formula": "Ce(IO3)2F2", "space_group": "Pna2_1", "property": "elastic stiffness", "method": {"name": "r²SCAN, from the stresses under strains of about 1% with the atoms relaxed, at 0 K", "program": "dft", "known_error": "In our tests of r²SCAN on semiconductors and insulators without moments, the bulk modulus was typically 6% from the measured one (167 crystals), and the shear modulus 4%, mostly too high (57)."}, "notes": ["The constants are the independent ones, in Voigt's notation, with x along a and y in the plane of a and b.", "The first three moduli are a polycrystal's, as Hill's means of Reuss's and Voigt's bounds, and they give the sound speeds and the Debye temperature. The hydrostatic bulk modulus is a single crystal's, in the limit of zero pressure. The minimum conductivity is Cahill's estimate of what vibrations alone would carry in the same solid fully disordered, at high temperature, and isn't the crystal's.", "An elastically stable crystal can still have unstable vibrations.", "The values leave out spin–orbit coupling.", "The remaining notes are on the crystal's structure and ground state.", "The gap in r²SCAN is typically 20 to 30% too narrow, by our tests.", "With spin–orbit coupling a gap in r²SCAN is usually too narrow, so it needn't be nearer the real one than the gap without."], "caution": "The crystal's structure or ground state is in some doubt; see the notes after the results.", "structure": {"cell": {"a": 8.132, "b": 6.918, "c": 11.896}, "sites": [["Ce", "4a", 0.1816, 0.1197, 0], ["I", "4a", 0.085, 0.6256, 0.1427], ["I", "4a", 0.2017, 0.1616, 0.3277], ["O", "4a", -0.0016, 0.9393, 0.8511], ["O", "4a", 0.0486, 0.8711, 0.0912], ["O", "4a", 0.1269, 0.4534, 0.6398], ["O", "4a", 0.1584, 0.2627, 0.1879], ["O", "4a", 0.169, 0.5208, 0.0163], ["O", "4a", 0.1702, 0.3878, 0.403], ["F", "4a", 0.0717, 0.7662, 0.507], ["F", "4a", 0.1997, 0.2631, 0.8424]], "relaxed_in": "r²SCAN", "starting_structure": "a measured one from the Crystallography Open Database"}, "values": {"bulk_modulus_GPa": 47.2, "shear_modulus_GPa": 16.3, "young_modulus_GPa": 43.8, "poisson_ratio": 0.35, "elastically_stable": true, "elastic_constants_GPa": {"C11": 82.0, "C12": 45.0, "C13": 11.7, "C22": 83.6, "C23": 37.3, "C33": 81.1, "C44": 22.2, "C55": 8.9, "C66": 10.0}, "density_g_per_cm3": 5.24, "hydrostatic_bulk_modulus_GPa": 46.0, "bulk_modulus_bounds_GPa": [46.0, 48.3], "shear_modulus_bounds_GPa": [14.2, 18.4], "universal_anisotropy_index": 1.5, "bulk_over_shear_modulus": 2.89, "young_moduli_along_x_y_z_GPa": [56.7, 46.9, 63.2], "linear_compressibilities_along_x_y_z_per_TPa": [9.41, 2.51, 9.82], "longitudinal_sound_speed_km_per_s": 3.63, "transverse_sound_speed_km_per_s": 1.76, "mean_sound_speed_km_per_s": 1.98, "debye_temperature_K": 238, "minimum_lattice_thermal_conductivity_W_per_m_K": 0.65}, "ground_state": {"method": "r²SCAN", "program": "dft", "energy_above_hull_meV_per_atom": 0, "magnetic_order": "none"}, "notes_on_the_results": {"notes": ["The remaining notes are on the crystal's structure and ground state.", "The ground state's band edges weren't searched for again with spin–orbit coupling, so its gap with that may be too wide."]}, "run_times": {"this_property": ["r²SCAN relaxation in a fixed cell for the elastic constants, 7 runs (44 atoms, 36 k-points): from 68 s to 4.7 min (both of those: 8 steps) on 16 vCPUs, summing to 18 min."]}}